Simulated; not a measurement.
{"formula": "Y5RuCu4", "space_group": "P4/mmm", "property": "electron–phonon coupling and superconductivity", "method": {"name": "Harmonic phonons and their coupling to the electrons by linear response in r²SCAN, without spin–orbit coupling, and then the isotropic Eliashberg equations, with an assumed μ* of 0.13, the conventional value (arXiv:cond-mat/9604124), which we take at the phonons' root mean square energy", "program": "dft", "known_error": "In our tests on 39 superconductors it gave 0.3 to 5.5 times the measured transition temperature, and typically 1.3 times, on 20 its λ was typically 1.5 times the value inferred from experiment, and a few metals that hardly superconduct, or don't, got transitions of up to 12 K."}, "notes": ["The mesh of phonons stands for a supercell 14 Å wide. The electrons' smearing of 0.4 eV, with which the phonons were calculated, can hide a weak charge-density wave. For the sums over the Fermi surface, the phonons and their coupling were interpolated onto a much denser mesh.", "A transition temperature of zero means that none was found down to 0.1 K.", "Our own script gets the gap at 0 K, which is Δ and not 2Δ, from the isotropic transition by Mitrović's fit, the coherence length from that gap, and the penetration depth from λ and the plasma energy, as means over directions for a crystal without defects."], "caution": "Some of these results are doubtful; see the notes after them.", "structure": {"cell": {"a": 3.443, "c": 17.334}, "sites": [["Y", "1a", 0, 0, 0], ["Y", "2g", 0, 0, 0.2009], ["Y", "2g", 0, 0, 0.4045], ["Ru", "1d", 0.5, 0.5, 0.5], ["Cu", "2h", 0.5, 0.5, 0.0992], ["Cu", "2h", 0.5, 0.5, 0.3011]], "relaxed_in": "r²SCAN", "starting_structure": "a calculated one from the Alexandria database"}, "values": {"electron_phonon_coupling_lambda": 0.41, "lambda_by_the_element_that_moves": {"Y": 0.19, "Ru": 0.03, "Cu": 0.19}, "three_lowest_branches_share_of_lambda_percent": 22, "most_strongly_coupled_share_of_the_zone_that_gives_half_of_lambda_percent": 45, "superconducting_temperature_K": 0.24, "superconducting_temperature_at_other_mu_star_K": {"0.10": 0.55, "0.16": 0}, "superconducting_temperature_anisotropic_K": 0.32, "superconducting_temperature_by_mcmillans_formula_K": 0.27, "superconducting_temperature_by_allen_and_dynes_formula_K": 0.28, "superconducting_gap_meV": 0.036, "london_penetration_depth_nm": 54, "coherence_length_nm": 2000, "sommerfeld_coefficient_with_phonon_enhancement_mJ_per_K2_per_mol_of_formula_units": 20, "states_of_both_spins_at_fermi_level_per_eV_per_atom": 0.61, "plasma_energy_eV": 4.3, "root_mean_square_fermi_speed_1e6_m_per_s": 0.49, "coupling_weighted_logarithmic_mean_phonon_energy_meV": 11, "coupling_weighted_root_mean_square_phonon_energy_meV": 13, "lambda_times_mean_square_phonon_energy_meV2": 74, "phonon_energy_below_which_half_of_lambda_lies_meV": 11, "highest_phonon_energy_meV": 25}, "ground_state": {"method": "r²SCAN", "program": "dft", "energy_above_hull_meV_per_atom": 14, "magnetic_order": "none"}, "notes_on_the_results": {"notes": ["The anisotropic transition temperature is from equations that let the gap vary over the Fermi surface, and follow the density of states away from the Fermi level. At a quarter of that temperature, the middle 90% of the states at the Fermi level have gaps of 0.028 to 0.061 meV, a spread of 72% of their mean. With a transition under 1 K, that spread is unsure, and isn't among the values.", "With an eighth of the points on the mesh for the Fermi surface, λ comes out 3% higher, and the transition within 0.1 K. The full mesh's density of states is within 3% of the converged one. The phonons' own mesh wasn't refined. At q = (0, 0, 0.5), q = (0.5, 0, 0.5) and q = (0.5, 0.5, 0.5) in the reciprocal axes of the cell that is given, where a distortion would double the primitive cell, the phonons are merely interpolated, so an instability there could be missed."]}, "run_times": {"this_property": ["r²SCAN single point, 2 runs (10 atoms): 8 s (50 k-points) and 21 s (392 k-points) on 4 vCPUs (Intel Xeon).", "r²SCAN relaxation (10 atoms, 256 k-points, 3 steps): 11 s on 16 vCPUs (Intel Xeon).", "r²SCAN DFPT electron–phonon coupling with its ground state, Boltzmann resistivity and Eliashberg equations (10 atoms, 128 k-points, 16-point q-mesh, 3,456-point fine k- and q-mesh): 17 min on 60 vCPUs (Intel Xeon).", "Together these used 18 vCPU-hours."]}}